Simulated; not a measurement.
{"formula": "SrY2Ni4Ga2", "space_group": "C2/m", "property": "plasma frequency and Fermi velocity", "method": {"name": "r²SCAN", "program": "The DFT code and BoltzTraP2 26.3.1", "known_error": "In our tests on 28 metals, its plasma frequencies missed the measured ones by 13% in the median and were mostly too high, most of all in the magnets Fe and FeSn, at 1.7 and 2.6 times the measured."}, "notes": ["BoltzTraP2 interpolated the bands from 2664 irreducible k-points. The sums over the Fermi surface are at 300 K, without spin–orbit coupling. The plasma frequency is Drude's, unscreened. All electrons are taken to have one mean free path λ, which isn't calculated. Correlations that make electrons heavier are left out."], "structure": {"cell": {"a": 10.343, "b": 4.09, "c": 7.998, "beta": 99.28}, "sites": [["Sr", "2a", 0, 0, 0], ["Y", "4i", 0.3779, 0, 0.6159], ["Ni", "4i", 0.0904, 0, 0.6257], ["Ni", "4i", 0.2577, 0, 0.9109], ["Ga", "4i", 0.3179, 0, 0.224]], "relaxed_in": "r²SCAN", "starting_structure": "a calculated one from the Open Quantum Materials Database"}, "values": {"plasma_frequency_eV": 3.29, "rms_fermi_velocity_1e5_m_per_s": 3.46, "resistivity_times_mean_free_path_1e-16_ohm_m2": 18.0, "lowest_plasma_frequency_eV": 2.35, "highest_plasma_frequency_eV": 4.4, "resistivity_times_mean_free_path_along_best_axis_1e-16_ohm_m2": 11.0, "resistivity_times_mean_free_path_along_worst_axis_1e-16_ohm_m2": 28.1}, "ground_state": {"method": "r²SCAN", "program": "dft", "energy_above_hull_meV_per_atom": 39, "magnetic_order": "none"}, "notes_on_the_results": {"notes": ["The plasma frequency is 4.40 eV along b, 2.76 at 24° from the normal to the ab plane and 2.35 at 10° from [10−1], with a root mean square of 3.29. On their own k-mesh, these sums have 0.64 states per eV and atom at the Fermi level.", "The resistivity times λ is 11.0 × 10⁻¹⁶ Ω m² along b, 24.9 at 20° from [101] and 28.1 at 6° from [10−1], with a harmonic mean of 18.0."]}, "run_times": {"this_property": ["r²SCAN single point with band energies, 8 runs (9 atoms, 288 k-points): from 13 s (bands at 134 k-points) to 30 s (bands at 1,332 k-points) on 16 vCPUs (AMD EPYC), summing to 2.9 min.", "BoltzTraP2, band interpolation and Boltzmann transport, 4 runs (9 atoms, 7 bands): from 4 s (134 irreducible k-points) to 40 s (2,664 irreducible k-points) on 4 vCPUs (AMD EPYC), summing to 55 s.", "Together these used 50 vCPU-minutes."]}}